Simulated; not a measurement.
{"formula": "FeSO4", "space_group": "Pnma", "property": "relaxed structure and ground state", "method": {"name": "PBE+U (U = 3.5 eV on Fe)", "program": "dft", "in_general": "The crystal is relaxed with density functional theory in a plane-wave PAW code, using PBE+U, with spin. That is PBE, a GGA functional, with Dudarev's U of 2.4 eV on V, 2.8 eV on Cr, 3.9 eV on Mn, 3.5 eV on Fe, 3.32 eV on Co, 6.2 eV on Ni, 4.38 eV on Mo and 6.2 eV on W. DFT starts from a learned potential's guess (PET-MAD or PET-OMat) where that lies near the starting structure, and from the starting structure too where the guess goes far. A few collinear magnetic orders are tried wherever a moment survives, and the relaxation keeps the starting symmetry unless such an order, or an order of the orbitals, lowers it. All this is at 0 K, for perfectly ordered crystals, without zero-point energy, spin–orbit coupling or long-range dispersion forces. Each U acts on the metal's d orbitals, made orthogonal to its neighbours' orbitals. The values are those that Wang et al. use (2021, Sci. Rep. 11, 15496), but we refitted V's, Cr's and Fe's to measured enthalpies, since theirs act on other orbitals and are too strong on these. With a U the d electrons can settle in several states. So where a magnetic ion's electrons have a choice of orbitals, or a magnet has little or no gap, the DFT code searches for the lowest state within the cell. Where its orbitals have less symmetry than the crystal, the atoms are free to follow.", "caveats": ["The reference energies of O₂, F₂, Cl₂ and each metal with a U, and most values of U, were fitted to measured formation enthalpies, which may have included this crystal's."]}, "caution": "Some of these results are doubtful; see the notes after them.", "structure": {"cell": {"a": 8.836, "b": 6.939, "c": 4.901}, "sites": [["Fe", "4a", 0, 0, 0], ["S", "4c", 0.1763, 0.25, 0.472], ["O", "4c", 0.1193, 0.25, 0.7596], ["O", "4c", 0.3478, 0.25, 0.4666], ["O", "8d", 0.1249, 0.0718, 0.3329]], "relaxed_in": "PBE+U (U = 3.5 eV on Fe)", "starting_structure": "a measured one from the Crystallography Open Database", "before_relaxation": {"space_group": "Pnma", "cell": {"a": 8.704, "b": 6.801, "c": 4.787}, "sites": [["Fe", "4a", 0, 0, 0], ["S", "4c", 0.1782, 0.25, 0.4766], ["O", "4c", 0.1222, 0.25, 0.7681], ["O", "4c", 0.3496, 0.25, 0.4686], ["O", "8d", 0.1259, 0.0708, 0.3377]]}}, "values": {"volume_Å3_per_atom": 12.52, "density_g_per_cm3": 3.36, "formation_energy_eV_per_atom": -1.74, "band_gap_eV": 3.56, "least_direct_gap_eV": 3.56, "magnetic_order": "antiferromagnetic", "net_spin_moment_μB_per_formula_unit": 0.0, "largest_atomic_spin_moment_μB": 3.41}, "measured": ["Measured at an unlisted temperature: a = 8.704 Å, b = 6.801 Å and c = 4.787 Å (Weil, Acta Crystallographica E, 2007; COD 2216658). The relaxed volume is 6.0% larger. In the measured cell, the relaxed fractional coordinates put every atom within 0.05 Å of its measured place."], "notes_on_the_results": {"notes": ["Relaxed FeSO₄: space group Pnma, 24 atoms in the primitive cell, 12.52 Å³ per atom, 3.36 g/cm³", "Neighbours: Fe has 6 O (2 at 2.03, 2 at 2.20 and 2 at 2.35 Å) [FeO₆ octahedron, uneven bonds, angles 74 to 106°]. S has 4 O (2 at 1.48, 1 at 1.50 and 1 at 1.52 Å). O1 has 1 S at 1.50 Å and 2 Fe at 2.35 Å. O2 has 1 S at 1.52 Å and 2 Fe at 2.20 Å. O3 has 1 S at 1.48 Å and 1 Fe at 2.03 Å (S–O–Fe 138°). The shortest Fe–Fe distance is 3.47 Å.", "Formation energy: −1.740 eV per atom, from Fe's fitted energy, orthorhombic S₈ (space group Fddd) and O₂'s fitted energy.", "Magnetism: antiferromagnetic, with no net moment. Spins are opposed in all of the Fe–Fe pairs at 3.47 Å and in none at 4.90 Å. The spins form alternating (010) layers, 3.5 Å apart. The moments within atomic spheres, whose radii are about 0.4 of each atom's shortest bond and so grow with it, are Fe ±3.41 μB.", "This is the lowest state found from 16 collinear starts. On the structure relaxed from parallel spins, rougher runs with fewer k-points give the states these energies in meV per Fe, by the share of Fe–Fe pairs that are opposed: this order (all at 3.47 Å, none at 4.90 Å and none at 5.05 Å), −5.9; half at 3.47 Å, all at 4.90 Å and half at 5.05 Å, −4.9; none at 3.47 Å, all at 4.90 Å and half at 5.05 Å, −4.7; all at 3.47 Å, none at 4.90 Å and half at 5.05 Å, −4.3; parallel, 0. With the full k-points, and relaxed only where that promised a gain, this state lies 5.9 meV per Fe below parallel spins. Relaxing this order promised next to no gain, so its structure is the one to which the parallel start relaxed. The list leaves out further states, from −4.1 up.", "Occupations of the d shells' natural orbitals, out of 1 for each spin, with U = 3.5 eV on Fe: Fe, majority 1.00 × 3, 0.99 × 2 and minority 0.99, 0.11, 0.06, 0.03 × 2.", "These electrons may settle in several states, and this is the lowest that a search found in this cell.", "Band gap (PBE+U): 3.56 eV, direct, at Γ."]}, "run_times": {"this_calculation": ["PBE+U single point, 22 runs: from 9 s (24 atoms, 24 k-points, spin-polarised, light settings) to 35 s (48 atoms, 16 k-points, spin-polarised, light settings) on 4 vCPUs (AMD EPYC), summing to 8.6 min.", "PBE+U single point, 4 runs (spin-polarised): from 10 s (48 atoms, 16 k-points, light settings) to 34 s (24 atoms, 120 k-points) on 16 vCPUs, summing to 79 s.", "PBE+U search for the lowest filling of the orbitals, 2 runs (24 atoms, 12 k-points, spin-polarised, light settings): 8 to 62 s each on 4 vCPUs (AMD EPYC).", "PBE+U relaxation (24 atoms, 36 k-points, spin-polarised, 7 steps): 12 s on 16 vCPUs (AMD EPYC).", "PBE+U single point with band energies, 2 runs (24 atoms, 120 k-points, spin-polarised): 10 s (bands at 5 k-points) and 22 s (bands at 82 k-points) on 16 vCPUs (AMD EPYC).", "Together these used 72 vCPU-minutes."]}}